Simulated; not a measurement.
{"formula": "ZnGaVO4", "space_group": "C2/m", "property": "band gap", "method": {"name": "HSE06, without phonons or spin–orbit coupling", "program": "dft", "known_error": "In our tests on seven magnetic oxides of Ti or V, HSE06's gap was 0.9 to 2.2 eV wider than the measured one."}, "notes": ["Whether the gap is direct is judged in the zone of the magnetic cell, which is twice as large as the crystal's primitive cell and folds its bands.", "Excitations within a partly filled d shell can absorb light far below this gap.", "The remaining notes are on the crystal's structure and ground state.", "r²SCAN+U can choose the wrong magnetic order, or give one to a crystal that really has none.", "With a U, an order of the d orbitals can distort a crystal far more than it really does."], "structure": {"cell": {"a": 10.323, "b": 5.893, "c": 5.875, "beta": 124.44}, "sites": [["Zn", "4i", 0.3759, 0, 0.6259], ["Ga", "2a", 0, 0, 0], ["Ga", "2c", 0, 0, 0.5], ["V", "4e", 0.25, 0.25, 0], ["O", "4i", 0.2347, 0, 0.7538], ["O", "4i", 0.2376, 0, 0.2171], ["O", "8j", 0.0087, 0.2259, 0.7594]], "relaxed_in": "r²SCAN+U (U = 1 eV on V)", "starting_structure": "a calculated one from the Alexandria database"}, "values": {"band_gap_eV": 2.78, "gap_type": "indirect", "least_direct_gap_eV": 2.85, "sizes_of_the_largest_moments_within_atomic_spheres_μB": {"V": 1.55}}, "ground_state": {"method": "r²SCAN+U", "program": "dft", "energy_above_hull_meV_per_atom": 16, "band_gap_eV": 1.25, "magnetic_order": "antiferromagnetic"}, "notes_on_the_results": {"notes": ["The remaining notes are on the crystal's structure and ground state.", "The crystal's structure is within 0.1 Å of space group Imma.", "The crystal's relaxation began in space group Imma with 14 atoms in the primitive cell, and didn't keep that symmetry."]}, "run_times": {"this_property": ["HSE06 single point with band energies (28 atoms, 24 k-points, bands at 6 k-points, spin-polarised): 92 s on 16 vCPUs (AMD EPYC)."]}}